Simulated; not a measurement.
{"formula": "Rb2KUTe4", "space_group": "P2/m", "property": "magnetic ordering temperature, exchange couplings and magnons", "method": {"name": "r²SCAN+rVV10 fit to collinear orders' energies, with a classical Monte Carlo", "program": "The DFT code and UppASD 6.0.2", "known_error": "Our tests had too few crystals with such spins to give its error."}, "notes": ["The couplings are from the energies of collinear orders, with the relaxed crystal held. 14 runs were made, in cells of up to 32 atoms. The k-meshes have 24 to 36 points.", "The Curie–Weiss temperature is much rougher than an ordering temperature, and can have the wrong sign where couplings compete.", "With the same couplings, quantum spins S would have mean-field and Curie–Weiss temperatures (S + 1)/S times as large as these classical ones.", "The remaining notes are on the crystal's structure and ground state.", "A partly filled 5f shell has several states in r²SCAN, and a calculation can end in one that is up to 0.1 eV per atom above the lowest, with another gap and another ranking of the magnetic orders.", "The ground state's moments on uranium are the spins alone, without the orbital moments that spin–orbit coupling brings. The real moments on uranium, and their order, may be quite different, or they may vanish.", "r²SCAN+rVV10 can choose the wrong magnetic order, or give one to a crystal that really has none."], "caution": "Some of these results are doubtful; see the notes after them.", "structure": {"cell": {"a": 8.399, "b": 4.654, "c": 8.667, "beta": 107.26}, "sites": [["Rb", "1a", 0, 0, 0], ["Rb", "1e", 0.5, 0.5, 0], ["K", "1f", 0, 0.5, 0.5], ["U", "1g", 0.5, 0, 0.5], ["Te", "2m", 0.2808, 0, 0.7068], ["Te", "2n", 0.2966, 0.5, 0.3024]], "relaxed_in": "r²SCAN+rVV10", "starting_structure": "a calculated one from the Alexandria database"}, "values": {"neel_temperature_K": null}, "ground_state": {"method": "r²SCAN+rVV10", "program": "dft", "energy_above_hull_meV_per_atom": 57, "magnetic_order": "antiferromagnetic"}, "notes_on_the_results": {"notes": ["The fit is too poor for any of the figures below to be given as a value. Such a misfit comes from couplings of more than two spins, from orbitals that are filled differently in different orders, or from longer couplings than could be fitted.", "They are fitted to E = −Σ J e·e over pairs of unit vectors, so a positive J favours parallel spins. There are 4 couplings, out to 9.3 Å, which take in those of longer bonds. Of the couplings, 2 are too small to tell from none, and taken as none. The fit misses the energies by 1.7 meV per spin, where those energies span 20 meV per spin. The spins are U 1.0 μB, as their shares of the net moment when all are parallel. Spin–orbit coupling is left out, and the functional describes the f moments of U badly, so what follows may be far from the truth.", "The chief couplings in meV, each with the first atom's number of such neighbours and how their spins lie: U–U −8.6 (2 at 4.65 Å, opposed), −2.2 (2 at 9.31 Å, parallel).", "All of one atom's couplings add up to: U +12.8 meV. In such a sum each counts as positive where it favours this order. In the model, parallel spins lie 17 meV per spin above this order, with the structure held.", "This order isn't quite stable in the model, but cooling it in UppASD finds nothing that is lower by a thousandth of its energy.", "In a classical Monte Carlo (UppASD) it is disordered even at a twenty-fifth of the 49 K of mean field, so no ordering temperature or magnons are given. Its couplings of over a twentieth of the strongest join the spins only into chains. The Curie–Weiss temperature is −83 K for these classical spins.", "The remaining notes are on the crystal's structure and ground state.", "In r²SCAN+rVV10, a gap as narrow as this crystal's is often half the real one, or less."]}, "run_times": {"this_property": ["r²SCAN+rVV10 single point, 14 runs (spin-polarised): from 17 s (16 atoms, 30 k-points) to 96 s (32 atoms, 24 k-points) on 16 vCPUs (Intel Xeon), summing to 8.2 min.", "UppASD, classical Heisenberg Monte Carlo temperature scan with the model's ground state and spin waves (2 spins and 4 couplings per cell, supercells of some thousands of spins): 8 s on 16 vCPUs (AMD EPYC).", "Together these used 2.2 vCPU-hours."]}}